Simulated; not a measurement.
{"formula": "LiNbO2", "space_group": "R3m", "property": "point defect", "of": {"defect": "Cl on O's site", "site": ["O", "3a", 0, 0, 0.4216]}, "method": {"name": "HSE06 supercell at one k-point, with the atoms held where r²SCAN left them after a search in PBEsol, and corrected for its size, with a higher spin's energy counted from its closed shell's by a second code", "program": "VASP 6.6.1, with our DFT code for the band gap and the permittivities, our DFT code for the energy of a higher spin against its closed shell, and pydefect 0.10.1 for the correction", "known_error": "Twenty donors' levels were 0.13 eV from measured ones on average, but the eight deeper than 0.1 eV were 0.3 off and the worst 1.2. None of those checks against measurement had a state whose energy was counted from its closed shell's by a second code, as one is here."}, "notes": ["In such a compound of Nb, HSE06's gap may be too wide as well as too narrow, and the levels' depths err with it.", "The remaining notes are on the crystal's structure and ground state.", "The gap in r²SCAN is typically 20 to 30% too narrow, by our tests."], "structure": {"cell": {"a": 2.896, "c": 15.904}, "sites": [["Li", "3a", 0, 0, 0], ["Nb", "3a", 0, 0, 0.1717], ["O", "3a", 0, 0, 0.4216], ["O", "3a", 0, 0, 0.5889]], "relaxed_in": "r²SCAN", "starting_structure": "a calculated one from the Alexandria database"}, "values": {"host_band_gap_eV": 2.45, "stable_charges": [1, 0, -1], "transition_levels": [{"charges": "+1/0", "above_valence_band_eV": 1.71, "below_conduction_band_eV": 0.74}, {"charges": "0/-1", "above_valence_band_eV": 2.06, "below_conduction_band_eV": 0.39}]}, "ground_state": {"method": "r²SCAN", "program": "our DFT code", "energy_above_hull_meV_per_atom": 26, "magnetic_order": "none"}, "notes_on_the_results": {"notes": ["Charges from +1 to −3 were calculated, in a supercell of 80 atoms whose images lie 9.9 Å apart. There, at one mean-value k-point, away from Γ, VASP relaxed 20 defect structures with PBEsol, and then, with r²SCAN, the best at each charge that the defect held. A relaxation stops, often at its first step in the second functional, once it is predicted to gain under 4 meV more in the first or 8 meV in the second, and that gain is counted. One that runs out of steps may have up to 50 meV left. The size correction (after Kumagai and Oba) uses a static permittivity of 8.3 to 18.1 by axis. Of two sites it is on the one that is lowest at a charge of +1, by 0.22 eV in PBEsol. Its other charges were started only there, and on another site its levels may differ.", "VASP then ran HSE06 on five of the defect's structures and on the perfect cell, with the atoms held. Those are the states that were stable in r²SCAN or might become so, and the hybrid hasn't tested any other charge. The valence-band top is the perfect cell's highest level, moved by r²SCAN's step from its k-point to the true top, and the gap of 2.4 eV is HSE06's by our DFT code.", "As the Fermi level rises through the gap, the defect's charge goes from +1 to 0, then −1. (+1/0) lies 1.71 eV above the valence-band top and 0.74 eV below the conduction-band bottom. (0/−1) lies 2.06 eV above the valence-band top and 0.39 eV below the conduction-band bottom.", "Counting from the valence-band top, the study from r²SCAN's energies, in the same gap, has (+1/0) at 1.52 eV; (0/−1) at 1.89 eV. Not all of that study's levels are settled. That study's figures are by VASP.", "At a charge of +1, it has 3 Li at 2.27 Å and 3 Nb at 2.44 Å, where O had 3 Nb at 2.13 Å and 3 Li at 2.18 Å, and lies 0.4 Å off the site. At a charge of 0, with one unpaired electron and 57% of the atoms' spin on two Nb, it has 3 Li at 2.25 Å and 3 Nb at 2.45 to 2.49 Å, where O had 3 Nb at 2.13 Å and 3 Li at 2.18 Å, and lies 0.4 Å off the site. At a charge of −1, with two unpaired electrons and 61% of the atoms' spin on three Nb, it has 3 Li at 2.23 Å and 3 Nb at 2.51 Å, where O had 3 Nb at 2.13 Å and 3 Li at 2.18 Å, and lies 0.4 Å off the site.", "Where a closed shell's last filled and first empty orbitals lay close in energy and were at least partly localised, our DFT code relaxed it in r²SCAN both without spin and as a triplet. For the charge of −1, where they lay 0.31 eV apart, the triplet was then relaxed in VASP too, and there it lies 0.02 eV higher than the closed shell. So the spin at −1 is unsure in r²SCAN. For the charge of −3, where they lay 0.26 eV apart, the triplet was then relaxed in VASP too, and there it lies 0.27 eV lower than the closed shell once the spread carriers have moved with the band edges (0.02 eV higher before), and so takes its place. So the spin at −3 is unsure in r²SCAN. Our DFT code then ran HSE06 on both spins, each held at its own structure in r²SCAN. The higher spin's energy is VASP's for the closed shell plus our DFT code's difference, and its atoms' spins are our DFT code's, by Hirshfeld's partition. In HSE06 the triplet at −1 is 0.07 eV lower than the closed shell, and takes its place. That is too near for HSE06 to settle the spin. In HSE06 the triplet at −3 is 0.04 eV higher than the closed shell, but the triplet is kept, since the other's wide orbital gains too much by exchange with itself in so small a cell. That is too near for HSE06 to settle the spin. No state with opposed spins and no net moment was sought.", "Each charge's spin was chosen at a k-point that splits degenerate levels, and in PBEsol unless another came close there or a triplet was run as above, so a higher one may be the true one. Only the nearest neighbours are listed, so longer bonds may be left out.", "The remaining notes are on the crystal's structure and ground state.", "The crystal lies 26 meV per atom above another structure of this formula, a measured one (COD 1008671) in space group P6_3/mmc."]}, "run_times": {"this_property": ["Our DFT code, r²SCAN single point (4 atoms, 256 k-points): 6 s on 4 vCPUs (AMD EPYC).", "Our DFT code, HSE06 single point with band energies (4 atoms, 256 k-points, bands at 2 k-points): 16 s on 16 vCPUs (AMD EPYC).", "Our DFT code, r²SCAN single point with band energies (4 atoms, 500 k-points, bands at 4 k-points): 5 s on 4 vCPUs (AMD EPYC).", "Our DFT code, r²SCAN DFPT Γ-point phonons, permittivity and Born charges with their ground state (4 atoms, 400 k-points, further k-points of its own for the field's response): 21 s on 4 vCPUs (AMD EPYC).", "pydefect, finite-size charge corrections, 34 runs: 2 to 4 s each on 4 vCPUs (AMD EPYC), summing to 79 s.", "Our DFT code, r²SCAN relaxation of a supercell's atoms, to compare its spins, 4 runs (80 atoms, 1 k-point): from 2.0 min (2 steps) to 7.6 min (spin-polarised, 6 steps) on 4 vCPUs (Intel Xeon), summing to 18 min.", "Our DFT code, HSE06 single point of a supercell, to compare its spins, 4 runs (80 atoms, 1 k-point): from 92 s to 12 min (spin-polarised) on 4 vCPUs (Intel Xeon), summing to 29 min.", "Its runs, timed or not, include those on the perfect crystal, and the semilocal search for the defect's structures."]}}